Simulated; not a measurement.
{"series": "Ga in place of Ge at the dislocations of Ge", "what_changes": "the dislocation", "about": "These values are gathered from the members' own records, and the series may have further members that aren't given here. A pair of members is compared in the methods that have both. The methods disagree on it if two put it in opposite orders, each by more than any stated margin, and it's otherwise too close to tell if one is within that margin. Signs are counted likewise. A percentage is null where the mean size is within the margin. Agreement between methods doesn't show that they're right.", "quantities": [{"quantity": "the binding energy at the best place found, with the Fermi level at mid-gap unless a note says otherwise, in eV (positive for attraction)", "methods_and_checks": ["Plane-wave PAW DFT, on periodic arrays of dislocations 1 to 4 nm apart. r²SCAN relaxed the structures, and the other methods are single points. This kind of calculation missed its small check against measurements. In Si, r²SCAN binds neutral O 44% and neutral B 90% more strongly than measured, and neutral Au 53% more weakly, though measurements average over sites. A weaker check of sites, mostly against images of nitride alloys, passed with 9 of 10: in eight cases in GaN, AlN and diamond (four from one experiment) r²SCAN puts the solute on the observed side of the core, as its size alone would, and in GaN it picks the dislocation that gathers more Al, but not the one that gathers more Mg. Binding energies in other hosts, and the charge levels, are unchecked."], "members": [{"member": "30° Shockley partial", "note": "Its charge is −1 at the core and −1 in the perfect crystal. Its record lists doubts.", "r²SCAN": 0.16, "HSE06": 0.19, "dielectric-dependent r²SCAN hybrid": 0.17}, {"member": "90° Shockley partial (double period)", "note": "Its charge is −1 at the core and −1 in the perfect crystal. Its record lists doubts.", "r²SCAN": 0.24, "HSE06": 0.28, "dielectric-dependent r²SCAN hybrid": 0.26}, {"member": "90° Shockley partial (single period)", "note": "Its charge is −1 at the core and −1 in the perfect crystal. Its record lists doubts.", "r²SCAN": 0.22, "HSE06": 0.25, "dielectric-dependent r²SCAN hybrid": 0.23}, {"member": "Lomer edge dislocation", "note": "Its charge is −1 at the core and −1 in the perfect crystal. Its Fermi level is 12% of the way up the gap. In r²SCAN the clean cell would itself take up charge at that Fermi level, so the neutral line isn't the true reference there. Its record lists other doubts.", "r²SCAN": 0.46, "HSE06": 0.53, "dielectric-dependent r²SCAN hybrid": 0.49}, {"member": "perfect screw dislocation (glide set)", "note": "Its charge is −1 at the core and −1 in the perfect crystal. Its Fermi level is 48% of the way up the gap. In r²SCAN the clean cell would itself take up charge at that Fermi level, so the neutral line isn't the true reference there. Its record lists other doubts.", "r²SCAN": 0.15, "HSE06": 0.16, "dielectric-dependent r²SCAN hybrid": 0.15}], "agreement": {"margin": 0.03, "all methods": {"on_each_member's_sign": {"agree": 5, "disagree": 0}, "on_each_pair's_order": {"agree": 8, "disagree": 0, "too_close_to_tell": 2}}, "HSE06 against r²SCAN": {"on_each_member's_sign": {"agree": 5, "disagree": 0}, "on_each_pair's_order": {"agree": 8, "disagree": 0, "too_close_to_tell": 2}, "mean_difference": 0.036, "mean_absolute_difference_as_percent_of_the_mean_size": 14.6, "mean_absolute_difference_in_changes_between_members_as_percent_of_their_mean_size": 18.6}, "dielectric-dependent r²SCAN hybrid against r²SCAN": {"on_each_member's_sign": {"agree": 5, "disagree": 0}, "on_each_pair's_order": {"agree": 8, "disagree": 0, "too_close_to_tell": 2}, "mean_difference": 0.014, "mean_absolute_difference_as_percent_of_the_mean_size": 5.7, "mean_absolute_difference_in_changes_between_members_as_percent_of_their_mean_size": 10.0}}}]}